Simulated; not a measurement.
{"formula": "Y4As3", "space_group": "R-3m", "property": "electric field gradients and quadrupole couplings", "method": {"name": "r²SCAN+rVV10", "program": "dft", "known_error": "These runs use the DFT code's usual PAW data, as the ground state did."}, "notes": ["The gradients are for atoms at rest. Vzz is the tensor's principal value of largest size. A coupling is the size of eQVzz/h, for the isotope's tabulated quadrupole moment Q (Stone, IAEA, INDC(NDS)-0833, 2021). A site's number counts its element's sites in the structure's order.", "The gradients are those of the magnetic state, whose order, uneven filling of the orbitals or slight distortion can give a site a gradient or an asymmetry that the structure's symmetry forbids. Where it makes a site's atoms differ, the largest is given. An NQR line leaves out the hyperfine field of that order, which would split it."], "caution": "Some of these results are doubtful; see the notes after them.", "values": {"sites": {"Y1": {"Vzz_1e21_V_per_m2": -1.46, "asymmetry": 0.0}, "Y2": {"Vzz_1e21_V_per_m2": 0.0}, "As1": {"Vzz_1e21_V_per_m2": 1.52, "asymmetry": 0.0, "Vzz_axis": "along c", "isotope": "75As", "quadrupole_coupling_size_MHz": 11.4, "highest_NQR_line_MHz": 5.72}, "As2": {"Vzz_1e21_V_per_m2": 1.57, "asymmetry": 0.0, "Vzz_axis": "along c", "isotope": "75As", "quadrupole_coupling_size_MHz": 11.8, "highest_NQR_line_MHz": 5.92}}}, "structure": {"cell": {"a": 4.064, "c": 39.206}, "sites": [["Y", "6c", 0, 0, 0.1265], ["Y", "6c", 0, 0, 0.2913], ["As", "3a", 0, 0, 0], ["As", "6c", 0, 0, 0.4196]], "relaxed_in": "r²SCAN+rVV10", "starting_structure": "a calculated one from the Open Quantum Materials Database"}, "ground_state": {"method": "r²SCAN+rVV10", "program": "dft", "energy_above_hull_meV_per_atom": 51, "magnetic_order": "antiferromagnetic"}, "notes_on_the_results": {"notes": ["By Löwdin's projections in the DFT code, As1's p orbital along the axis of Vzz holds 1.34 electrons, and the two across it 1.36 each on average; As2's p orbital along the axis of Vzz holds 1.35 electrons, and the two across it 1.36 each on average. These counts move charge from anions to cations, so they compare only between sites with like neighbours, and to about 0.03 electron. In our tests an imbalance of under 0.2 electron followed the gradient poorly.", "At Y2, Vzz is under 0.005 in size, and is counted as zero.", "At Y1, a coarser mesh of k-points may change the gradient by up to a quarter, or by 0.04 × 10²¹ V/m² where it is small.", "The remaining notes are on the crystal's structure and ground state.", "Only some starts reach its moments, and DFT often gives such a metal moments that the real one lacks, so this one's may not be real."]}, "run_times": {"this_property": ["r²SCAN+rVV10 single point with electric field gradients (7 atoms, 2,000 k-points, spin-polarised): 4.8 min on 16 vCPUs (Intel Xeon).", "r²SCAN+rVV10 single point with electric field gradients on a coarser k-mesh as a check (7 atoms, 1,024 k-points, spin-polarised): 9.0 min on 4 vCPUs (Intel Xeon).", "r²SCAN+rVV10 single point, 2 runs (7 atoms, 432 k-points, spin-polarised): 43 to 55 s each on 16 vCPUs (Intel Xeon).", "Together these used 2.3 vCPU-hours."]}}